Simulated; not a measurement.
{"material": "amorphous SiO₂/largely crystalline HfO₂ with an oxide layer of 75% Ge and 25% Pa", "family": "dipole layers between amorphous silica and largely crystalline hafnia", "design": {"dopant": "Pa", "codopant": "Ge", "share": 75}, "added_cations_1e14_per_cm2": {"Ge": 5.44, "Pa": 1.81}, "method": "Learned potentials made this structure. NEP89 quenched the two films, and PET-MAD relaxed them, and then, with every mass set to 25 u, melted the middle of the stack at 5000 K, held it at 3200 K for 4.5 ps, cooled it to 1400 K in 9 ps and then to 100 K, and relaxed it. r²SCAN at 500 eV (PAW, Γ point, dipole correction) then relaxed it for up to 12 steps, towards 0.12 eV/Å. Atoms tagged 0 stayed where the potentials put them, and those tagged 2 moved as one body. The undoped stacks' and crystalline oxides' values were calculated beforehand in the DFT code, with the same PAW files. A threshold shift is the vacuum step of a blank, which is the same stack with a layer of HfO₂, less this stack's.", "check_against_measurements": "This method missed its check: for six elements, differences between mean shifts were 0.32 V off, where 0.25 was allowed and predicting no change gives 0.44. That supports a large change's direction, and not its size. The other quantities are unchecked. No measured shift was compared for Ge. No measured shift was compared for Pa.", "limits": "There is no silicon channel, gate metal or fixed charge, and the layer was put at the interface by hand. The potentials have no explicit long-range electrostatics. PET-MAD's energies favour large dipoles more than r²SCAN's do, so it probably exaggerates differences between layers. The slab's free faces can set its gap. The melt's height is fixed by an assumed volume for each oxide, which the added thickness mostly repeats.", "note": "This is one small glass. Its step scatters from glass to glass by 0.6 to 1.2 V, depending on the layer, so only the mean of many is a prediction. A state's shares are as the DFT code divides it among the atoms, and another division would give other shares.", "zero_of_the_shifts": "The blank only adds HfO₂ to HfO₂, which should shift nothing, yet its vacuum step lies 0.26 ± 0.05 V from that of the stack with no layer, for an unknown cause. So the zero of these shifts is unsure by about that much, and those from the blank were mostly more negative than the measured ones. This layer's mean shift is negative from the blank and positive from the stack with no layer, so the calculation doesn't show which way it moves a threshold.", "threshold_shift_of_all_cells_V": {"mean": -0.126, "standard_error": 0.066, "cells": 125, "mean_from_the_stack_with_no_layer": 0.135}, "r2SCAN": {"vacuum_step_hafnia_less_silica_eV": -1.848, "slab_gap_eV": 2.796, "highest_filled_state_shares": {"O": 0.96, "Si": 0.01, "Hf": 0.0, "Ge": 0.03, "Pa": 0.0}, "lowest_empty_state_shares": {"O": 0.09, "Si": 0.0, "Hf": 0.01, "Ge": 0.0, "Pa": 0.9}, "threshold_shift_V": 1.1, "largest_force_left_eV_per_angstrom": 0.11, "dopants": {"Ge": {"effective_coordination_number": 4.27, "oxygen_bond_angstrom": 1.778, "share_of_its_oxygens_on_Si": 0.52, "share_of_its_oxygens_on_Hf": 0.35}, "Pa": {"effective_coordination_number": 4.92, "oxygen_bond_angstrom": 2.13, "share_of_its_oxygens_on_Si": 0.09, "share_of_its_oxygens_on_Hf": 0.73}}, "Si_O_Si_bridges": 41, "oxygens_on_one_Si": 15, "O_O_bonds": 0}, "structure_from_the_learned_potentials": {"cell_angstrom": [10.5, 10.5, 29.0], "elements": "O Si Si O Si Si O O O O O O O O Si Si O Si O O Si O Si O O O O O O O O O Si Si Si Si O Si O O O O O O O O O Si Si Si O O Si O Si Si Si O O Si O Si O O O O O O O O Si O O O O Hf O Hf Hf O O Hf O O Hf O O O O O O O O O Hf O O O O Hf Hf O Hf Hf Hf O O Hf O Hf O O Hf Hf Hf O Hf O Hf Hf O Hf O O O O O O O O O O O O Hf O O Hf O O Hf Hf O O Ge O Ge O O O O O Pa Ge Ge O O O O Ge O O Pa O O O Ge O O", "tags": "0011110101001001111010101000011110000011100111111000010001011110000010012121122121112112222211121212122112222122222112121111111221211112222112121111111111111111111111111", "positions_angstrom": [[3.792, 8.636, 7.528], [7.759, 6.128, 5.795], [8.685, 0.756, 8.468], [6.694, 9.15, 11.949], [9.968, 8.937, 8.285], [2.791, 9.837, 11.377], [2.529, 9.743, 5.599], [4.32, 5.202, 9.77], [0.84, 8.974, 7.402], [9.627, 7.43, 8.727], [9.82, 1.981, 7.93], [0.315, 0.647, 5.91], [10.016, 10.07, 9.51], [5.934, 2.507, 5.504], [5.158, 8.145, 8.269], [5.624, 1.484, 12.451], [5.223, 0.266, 13.472], [3.181, 1.038, 8.951], [3.952, 8.89, 11.99], [5.305, 6.587, 7.887], [1.807, 1.87, 11.381], [7.894, 6.068, 7.406], [5.073, 5.412, 11.189], [7.062, 10.428, 5.458], [6.682, 3.106, 9.394], [6.581, 5.103, 5.346], [7.075, 1.338, 7.656], [5.059, 8.904, 5.221], [7.426, 7.683, 5.386], [5.299, 8.476, 9.8], [1.347, 9.151, 11.509], [5.463, 1.253, 10.828], [7.639, 3.954, 10.384], [0.003, 4.905, 5.934], [1.467, 10.311, 6.683], [2.9, 5.617, 5.728], [6.392, 8.9, 7.526], [5.436, 4.038, 5.812], [3.84, 5.169, 12.252], [5.358, 6.884, 11.825], [8.722, 3.098, 11.215], [0.161, 3.307, 5.78], [8.515, 2.015, 5.608], [6.496, 4.686, 11.322], [2.734, 0.76, 12.158], [0.326, 1.252, 11.258], [2.565, 2.189, 9.962], [5.718, 9.791, 14.646], [6.164, 1.544, 9.262], [7.073, 1.446, 6.038], [10.377, 5.223, 7.532], [4.625, 1.343, 8.236], [3.629, 8.592, 5.892], [8.588, 5.062, 9.648], [6.535, 8.962, 5.887], [9.963, 1.967, 6.31], [4.356, 5.309, 8.151], [10.174, 5.81, 14.535], [9.2, 5.596, 5.212], [8.348, 1.423, 17.513], [3.143, 10.16, 9.827], [5.404, 8.442, 11.387], [8.855, 9.891, 7.528], [1.372, 5.433, 5.26], [4.016, 4.548, 5.141], [2.956, 5.472, 7.353], [5.168, 4.098, 7.427], [2.117, 0.875, 7.757], [7.665, 0.761, 9.746], [3.246, 7.139, 5.32], [9.157, 5.873, 8.385], [4.364, 2.633, 16.081], [4.32, 7.533, 23.859], [0.58, 3.918, 20.146], [0.822, 10.347, 23.814], [0.792, 3.166, 18.261], [4.367, 9.17, 20.183], [0.822, 3.727, 22.324], [4.322, 8.979, 22.337], [2.563, 9.489, 17.701], [6.074, 5.142, 21.843], [2.893, 5.574, 19.776], [5.329, 10.452, 16.115], [9.826, 2.457, 13.75], [4.321, 3.726, 22.327], [0.444, 7.811, 16.351], [2.523, 4.322, 18.254], [6.073, 10.392, 21.853], [0.821, 5.092, 23.8], [7.819, 10.346, 23.814], [7.824, 5.094, 23.8], [2.572, 5.141, 21.844], [4.786, 6.434, 19.973], [7.844, 3.934, 20.165], [6.131, 7.923, 19.668], [7.819, 2.289, 23.855], [5.49, 5.635, 14.632], [7.819, 7.533, 23.858], [7.873, 7.153, 16.321], [6.07, 6.389, 23.43], [1.049, 8.01, 18.352], [4.319, 2.287, 23.858], [0.822, 8.98, 22.34], [3.698, 4.444, 16.558], [9.389, 5.279, 19.694], [2.572, 2.612, 22.042], [9.572, 7.866, 22.048], [7.821, 8.98, 22.338], [9.57, 10.392, 21.858], [6.028, 4.771, 19.589], [6.07, 7.866, 22.047], [2.57, 10.393, 21.855], [9.57, 6.387, 23.43], [9.57, 1.145, 23.439], [2.571, 6.388, 23.43], [9.644, 8.855, 18.193], [4.0, 8.244, 16.905], [0.821, 2.289, 23.854], [9.427, 10.067, 19.77], [6.07, 1.141, 23.436], [8.987, 0.13, 12.454], [7.38, 5.971, 14.832], [7.794, 6.982, 13.256], [1.412, 3.455, 16.264], [0.648, 6.501, 19.581], [5.268, 4.756, 17.747], [7.775, 9.073, 20.234], [9.57, 2.614, 22.044], [4.325, 10.345, 23.811], [8.043, 4.132, 15.154], [4.322, 5.092, 23.8], [9.829, 4.591, 17.889], [9.728, 8.629, 14.304], [0.914, 9.303, 20.072], [8.887, 8.777, 16.209], [9.572, 5.141, 21.842], [6.069, 2.613, 22.043], [7.82, 3.728, 22.325], [2.572, 7.867, 22.047], [4.254, 3.968, 20.249], [3.88, 6.617, 14.0], [2.571, 1.143, 23.437], [2.893, 7.115, 18.39], [0.821, 7.533, 23.858], [5.324, 1.52, 16.969], [3.494, 6.519, 16.026], [8.766, 1.898, 12.498], [2.008, 7.398, 13.867], [3.01, 4.635, 14.514], [1.392, 1.364, 19.0], [8.172, 0.02, 16.774], [6.909, 2.182, 17.362], [10.022, 3.793, 15.386], [8.185, 8.67, 12.894], [0.466, 7.353, 14.599], [7.482, 6.38, 19.483], [5.674, 8.239, 17.82], [4.651, 2.701, 12.898], [1.819, 3.192, 12.336], [10.258, 9.935, 11.312], [4.495, 1.129, 18.471], [7.302, 9.351, 14.518], [2.971, 0.174, 19.543], [9.37, 8.407, 11.606], [4.727, 8.453, 14.816], [8.742, 1.229, 19.085], [3.29, 3.694, 13.093], [9.696, 2.161, 16.959], [7.077, 1.954, 12.958]]}, "structure_after_r2SCAN": {"cell_angstrom": [10.5, 10.5, 29.0], "elements": "O Si Si O Si Si O O O O O O O O Si Si O Si O O Si O Si O O O O O O O O O Si Si Si Si O Si O O O O O O O O O Si Si Si O O Si O Si Si Si O O Si O Si O O O O O O O O Si O O O O Hf O Hf Hf O O Hf O O Hf O O O O O O O O O Hf O O O O Hf Hf O Hf Hf Hf O O Hf O Hf O O Hf Hf Hf O Hf O Hf Hf O Hf O O O O O O O O O O O O Hf O O Hf O O Hf Hf O O Ge O Ge O O O O O Pa Ge Ge O O O O Ge O O Pa O O O Ge O O", "tags": "0011110101001001111010101000011110000011100111111000010001011110000010012121122121112112222211121212122112222122222112121111111221211112222112121111111111111111111111111", "positions_angstrom": [[3.792, 8.636, 7.528], [7.759, 6.128, 5.795], [8.703, 0.744, 8.473], [6.657, 9.179, 11.949], [9.957, 8.936, 8.262], [2.758, 9.843, 11.371], [2.529, 9.743, 5.599], [4.319, 5.203, 9.768], [0.84, 8.974, 7.402], [9.622, 7.435, 8.722], [9.82, 1.981, 7.93], [0.315, 0.647, 5.91], [9.991, 10.085, 9.485], [5.934, 2.507, 5.504], [5.158, 8.145, 8.269], [5.599, 1.536, 12.4], [5.177, 0.325, 13.41], [3.181, 1.044, 8.949], [3.916, 8.883, 11.982], [5.305, 6.587, 7.887], [1.782, 1.882, 11.371], [7.894, 6.068, 7.406], [5.073, 5.437, 11.18], [7.062, 10.428, 5.458], [6.683, 3.127, 9.382], [6.581, 5.103, 5.346], [7.075, 1.338, 7.656], [5.059, 8.904, 5.221], [7.426, 7.683, 5.386], [5.28, 8.482, 9.798], [1.31, 9.162, 11.481], [5.451, 1.272, 10.788], [7.631, 3.974, 10.372], [0.003, 4.905, 5.934], [1.467, 10.311, 6.683], [2.9, 5.617, 5.728], [6.392, 8.9, 7.526], [5.436, 4.038, 5.812], [3.824, 5.221, 12.226], [5.355, 6.906, 11.832], [8.723, 3.121, 11.196], [0.161, 3.307, 5.78], [8.515, 2.015, 5.608], [6.495, 4.712, 11.313], [2.695, 0.765, 12.155], [0.3, 1.264, 11.244], [2.561, 2.195, 9.962], [5.695, 9.896, 14.611], [6.17, 1.561, 9.237], [7.073, 1.446, 6.038], [10.377, 5.223, 7.532], [4.625, 1.343, 8.236], [3.629, 8.592, 5.892], [8.588, 5.081, 9.653], [6.535, 8.962, 5.887], [9.963, 1.967, 6.31], [4.356, 5.309, 8.151], [10.284, 5.931, 14.544], [9.2, 5.596, 5.212], [8.341, 1.643, 17.395], [3.138, 10.17, 9.831], [5.379, 8.462, 11.381], [8.848, 9.89, 7.506], [1.372, 5.433, 5.26], [4.016, 4.548, 5.141], [2.956, 5.472, 7.353], [5.168, 4.098, 7.427], [2.117, 0.875, 7.757], [7.67, 0.776, 9.742], [3.246, 7.139, 5.32], [9.157, 5.873, 8.385], [4.342, 2.815, 15.992], [4.268, 7.792, 23.805], [0.546, 4.16, 20.11], [0.771, 10.606, 23.76], [0.742, 3.418, 18.222], [4.294, 9.422, 20.132], [0.77, 3.986, 22.27], [4.271, 9.238, 22.283], [2.519, 9.681, 17.671], [6.023, 5.401, 21.788], [2.843, 5.794, 19.726], [5.313, 10.614, 16.051], [9.778, 2.446, 13.724], [4.27, 3.985, 22.272], [0.44, 8.012, 16.311], [2.486, 4.543, 18.22], [6.022, 10.651, 21.798], [0.77, 5.351, 23.745], [7.768, 10.605, 23.759], [7.772, 5.352, 23.745], [2.521, 5.4, 21.789], [4.734, 6.669, 19.912], [7.802, 4.178, 20.106], [6.069, 8.153, 19.619], [7.768, 2.548, 23.801], [5.413, 5.723, 14.69], [7.768, 7.792, 23.804], [7.856, 7.318, 16.322], [6.019, 6.647, 23.375], [0.997, 8.227, 18.312], [4.268, 2.546, 23.803], [0.77, 9.239, 22.285], [3.637, 4.614, 16.497], [9.334, 5.526, 19.633], [2.521, 2.871, 21.988], [9.52, 8.125, 21.993], [7.77, 9.238, 22.284], [9.519, 10.651, 21.803], [5.98, 5.005, 19.53], [6.019, 8.124, 21.992], [2.52, 10.652, 21.801], [9.519, 6.646, 23.375], [9.518, 1.404, 23.384], [2.52, 6.647, 23.375], [9.589, 9.065, 18.134], [3.918, 8.393, 16.848], [0.77, 2.548, 23.8], [9.38, 10.28, 19.706], [6.02, 1.4, 23.382], [8.953, 0.136, 12.416], [7.309, 6.066, 14.906], [7.747, 7.049, 13.326], [1.419, 3.638, 16.244], [0.591, 6.751, 19.566], [5.212, 4.945, 17.697], [7.72, 9.315, 20.173], [9.519, 2.872, 21.99], [4.274, 10.604, 23.757], [8.128, 4.278, 15.116], [4.271, 5.351, 23.745], [9.818, 4.848, 17.852], [9.713, 8.731, 14.253], [0.881, 9.552, 20.009], [8.864, 8.944, 16.14], [9.521, 5.4, 21.788], [6.018, 2.872, 21.989], [7.769, 3.987, 22.271], [2.521, 8.126, 21.993], [4.21, 4.211, 20.201], [3.86, 6.728, 13.937], [2.52, 1.402, 23.383], [2.83, 7.308, 18.331], [0.77, 7.792, 23.804], [5.296, 1.694, 16.876], [3.405, 6.66, 15.968], [8.736, 1.899, 12.448], [2.022, 7.562, 13.822], [2.946, 4.741, 14.446], [1.37, 1.607, 18.933], [8.258, 0.268, 16.592], [6.879, 2.353, 17.266], [10.11, 3.896, 15.204], [8.156, 8.717, 12.878], [0.49, 7.512, 14.577], [7.425, 6.623, 19.43], [5.586, 8.42, 17.77], [4.63, 2.772, 12.823], [1.795, 3.21, 12.327], [10.223, 9.935, 11.285], [4.46, 1.308, 18.375], [7.277, 9.454, 14.495], [2.914, 0.401, 19.478], [9.323, 8.411, 11.578], [4.714, 8.56, 14.79], [8.714, 1.417, 18.969], [3.267, 3.753, 13.061], [9.661, 2.465, 16.897], [7.052, 1.991, 12.917]]}, "run_times": ["melt and quench of 2 cells with the learned potential PET-MAD, 64 runs (169 atoms): 3,075 to 6,263 s each on 4 vCPUs (AMD EPYC, Intel Xeon).", "r²SCAN relaxation, 128 runs (169 atoms): 196 to 2,552 s each on 16 vCPUs (AMD EPYC, Intel Xeon).", "HSE06 single point, 4 runs (169 atoms): 433 to 587 s each on 16 vCPUs (AMD EPYC)."]}